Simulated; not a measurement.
{"formula": "MnGeO3", "space_group": "Pbca", "property": "relaxed structure and ground state", "method": {"name": "vdW-DF-cx", "program": "VASP 6.6.1", "in_general": "The crystal is relaxed with density functional theory in VASP, a plane-wave PAW code, using vdW-DF-cx, a nonlocal van der Waals functional, with spin. DFT starts from a learned potential's guess (PET-MAD or PET-OMat) where that lies near the starting structure, and from the starting structure too where the guess goes far. A few collinear magnetic orders are tried wherever a moment survives, and the relaxation keeps the starting symmetry unless such an order lowers it. All this is at 0 K, for perfectly ordered crystals, without zero-point energy, spin–orbit coupling or a Hubbard U. VASP gives the energies, forces and stresses, and our own optimiser moves the atoms and the cell, with the stress corrected for the finite cutoff.", "caveats": ["This functional's exchange is a GGA's, which makes a magnetic insulator's gap far too narrow, or closes it. In our test rev-vdW-DF2 gave NiCl₂ 1.0 eV, where HSE06 gave 4.2."]}, "notes": ["This functional's exchange is a GGA's, which makes a magnetic insulator's gap far too narrow, or closes it. In our test rev-vdW-DF2 gave NiCl₂ 1.0 eV, where HSE06 gave 4.2."], "values": {"volume_Å3_per_atom": 12.15, "density_g_per_cm3": 4.8, "formation_energy_eV_per_atom": -1.612, "band_gap_eV": 0.35, "least_direct_gap_eV": 0.4, "magnetic_order": "antiferromagnetic", "net_spin_moment_μB_per_formula_unit": 0.0, "largest_atomic_spin_moment_μB": 4.03}, "structure": {"cell": {"a": 5.459, "b": 19.325, "c": 9.217}, "sites": [["Mn", "8c", 0.1386, 0.1232, 0.1516], ["Mn", "8c", 0.1514, 0.1226, 0.5128], ["Ge", "8c", 0.0368, 0.7295, 0.6569], ["Ge", "8c", 0.202, 0.028, 0.8365], ["O", "8c", 0.0253, 0.6799, 0.1624], ["O", "8c", 0.0476, 0.6907, 0.4862], ["O", "8c", 0.1147, 0.5559, 0.6818], ["O", "8c", 0.1733, 0.5696, 0.9863], ["O", "8c", 0.1795, 0.1922, 0.7216], ["O", "8c", 0.1967, 0.5631, 0.3374]], "relaxed_in": "vdW-DF-cx", "starting_structure": "a calculated one from the Materials Project", "before_relaxation": {"space_group": "Pbca", "cell": {"a": 5.474, "b": 19.251, "c": 9.21}, "sites": [["Mn", "8c", 0.1404, 0.1235, 0.1537], ["Mn", "8c", 0.1486, 0.1225, 0.5171], ["Ge", "8c", 0.0368, 0.7293, 0.6567], ["Ge", "8c", 0.1989, 0.0273, 0.8374], ["O", "8c", 0.0247, 0.6803, 0.16], ["O", "8c", 0.0458, 0.6894, 0.4887], ["O", "8c", 0.1146, 0.555, 0.6852], ["O", "8c", 0.1773, 0.5692, 0.9854], ["O", "8c", 0.1793, 0.1936, 0.7212], ["O", "8c", 0.1948, 0.5635, 0.3398]]}}, "notes_on_the_results": {"notes": ["Relaxed MnGeO₃: space group Pbca, 80 atoms in the primitive cell, 12.15 Å³ per atom, 4.80 g/cm³", "Neighbours: Mn1 has 6 O at 2.08 to 2.26 Å [MnO₆ octahedron, angles 80 to 100°]. Mn2 has 6 O at 2.05 to 2.39 Å [MnO₆ octahedron, uneven bonds, angles 72 to 110°]. Ge1 and Ge2 have 4 O at 1.74 to 1.82 Å [GeO₄ tetrahedron, angles 96 to 118°]. O1 and O6 have 1 Ge at 1.75 to 1.76 Å and 3 Mn at 2.14 to 2.26 Å. O2 and O4 have 1 Ge at 1.74 Å and 2 Mn at 2.05 to 2.12 Å. O3 and O5 have 2 Ge at 1.78 to 1.82 Å (120 to 128° apart) and 1 Mn at 2.35 to 2.39 Å. The shortest Mn–Ge distance is 2.99 Å, Mn–Mn 3.06 Å and Ge–Ge 3.16 Å.", "Formation energy: −1.612 eV per atom, from antiferromagnetic fcc Mn (space group Fm-3m, not its usual form), Ge (space group Fd-3m) and O₂ molecules.", "Magnetism: antiferromagnetic, with no net moment. Spins are opposed in all of the Mn1–Mn2 pairs at 3.06 Å and in all at 3.18 Å. The spins form (100) layers 1.1 to 1.6 Å apart, two up and two down. The moments within atomic spheres, whose radii are about 0.4 of each atom's shortest bond and so grow with it, are Mn1 ±4.03, Mn2 ±3.99 μB. A doubled cell would be over our limit of 80 atoms, so spins that are one cell apart were parallel in every start.", "This is the lowest state found from ten collinear starts. On the structure relaxed from parallel spins, rougher runs with fewer k-points give the states these energies in meV per Mn, by the share of pairs that are opposed: this order (all of Mn1–Mn2 at 3.13 Å, all of Mn1–Mn1 at 3.27 Å, all of Mn2–Mn2 at 5.01 Å and none of Mn1–Mn2 at 5.06 Å), −32; all of Mn1–Mn2 at 3.13 Å, all of Mn1–Mn1 at 3.27 Å, all of Mn2–Mn2 at 5.01 Å and half of Mn1–Mn2 at 5.06 Å, −32; all of Mn1–Mn2 at 3.13 Å, none of Mn1–Mn1 at 3.27 Å, all of Mn2–Mn2 at 5.01 Å and none of Mn1–Mn2 at 5.06 Å, −31; parallel, 0. With each relaxed and with the full k-points, this state lies 35 meV per Mn below parallel spins. The list leaves out further states, from −30 up.", "Band gap (vdW-DF-cx): 0.35 eV, indirect, from a point near k = (0.36, 0, 0) to Γ. The least direct gap is 0.40 eV, at Γ. Here k is in the reciprocal axes of the conventional cell."]}, "run_times": {"this_calculation": ["The learned potential PET-OMat, first guess at the structure, which DFT may not use (80 atoms): 13 s on 4 vCPUs (AMD EPYC).", "VASP, vdW-DF-cx single point, 16 runs (80 atoms, spin-polarised): from 18 min (6 k-points, light settings) to 2.1 h (48 k-points) on 32 vCPUs, summing to 10 h.", "The learned potential PET-OMat, finite-difference Hessian to precondition DFT's relaxation, 3 runs (80 atoms): 23 to 25 s each on 4 vCPUs (AMD EPYC), summing to 72 s.", "VASP, vdW-DF-cx relaxation, 3 runs (80 atoms, 12 k-points, spin-polarised): from 98 min to 2.4 h (both of those: 4 steps) on 32 vCPUs (AMD EPYC), summing to 6.0 h.", "VASP, vdW-DF-cx single point with band energies (80 atoms, 24 k-points, bands at 56 k-points, spin-polarised): 6.5 h on 32 vCPUs (AMD EPYC).", "Together these used 718 vCPU-hours."]}}